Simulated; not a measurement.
{"formula": "Mn3TeO6", "space_group": "R-3", "property": "effective masses", "method": {"name": "r²SCAN+U without spin–orbit coupling or phonons, as the bare bands' conductivity masses, averaged over each edge's carriers at 300 K", "program": "The DFT code and BoltzTraP2 26.3.1"}, "notes": ["A carrier's mass is the harmonic mean over directions.", "The distance to the next band is the least at one k-point, among the states within 0.1 eV of the edge.", "The masses are averaged over magnetic domains.", "The moments are held in their order, which a real crystal may have lost at 300 K. Another order, even of nearly the same energy, can halve or double a heavy mass.", "These masses can depend strongly on the U, and with the same U two codes differed by a quarter in one of our tests. Real carriers in such a crystal may hop as small polarons, which are left out.", "The remaining notes are on the crystal's structure and ground state.", "In our tests on oxides of divalent Mn or Ni, the gap in r²SCAN with a U was mostly too narrow, by up to 1.8 eV.", "r²SCAN+U can choose the wrong magnetic order, or give one to a crystal that really has none."], "caution": "Some of these results are doubtful; see the notes after them.", "values": {"electron_mass_mₑ": 0.4, "electron_masses_by_direction_mₑ": {"in the ab plane": 0.39, "along c": 0.41}, "electron_density_of_states_mass_mₑ": 0.39, "effective_density_of_conduction_states_at_300_K_per_cm3": 6.1e+18, "distance_to_the_next_conduction_band_of_its_spin_eV": 0.99, "hole_mass_mₑ": 6.0, "hole_masses_by_direction_mₑ": {"in the ab plane": 5.8, "along c": 6.5}, "hole_density_of_states_mass_mₑ": 5.1, "effective_density_of_valence_states_at_300_K_per_cm3": 2.8e+20, "distance_to_the_next_valence_band_of_its_spin_eV": 0.01}, "structure": {"cell": {"a": 8.885, "c": 10.714}, "sites": [["Mn", "18f", 0.0382, 0.264, 0.2134], ["Te", "3a", 0, 0, 0], ["Te", "3b", 0, 0, 0.5], ["O", "18f", 0.0265, 0.1831, 0.889], ["O", "18f", 0.0318, 0.1974, 0.403]], "relaxed_in": "r²SCAN+U (U = 1.7 eV on Mn)", "starting_structure": "a measured one from the Crystallography Open Database"}, "ground_state": {"method": "r²SCAN+U", "program": "dft", "energy_above_hull_meV_per_atom": 9, "magnetic_order": "antiferromagnetic"}, "notes_on_the_results": {"notes": ["The magnetic cell is twice as large as the crystal's primitive cell. That folds the bands, so the next band can be the same one, brought from another wavevector."], "on_the_method": {"known_error": "We have no test on magnets or on bands as narrow as its holes', whose masses depend strongly on the functional and the U, and whose real carriers often hop as small polarons."}}, "run_times": {"this_property": ["r²SCAN+U single point with band energies, 8 runs (40 atoms, 108 k-points, spin-polarised): from 71 s (bands at 37 k-points) to 3.3 min (bands at 261 k-points) on 16 vCPUs (AMD EPYC), summing to 20 min.", "BoltzTraP2, band interpolation and Boltzmann transport (40 atoms, 12 bands, 623 irreducible k-points): 24 s on 4 vCPUs (AMD EPYC).", "Together these used 5.2 vCPU-hours."]}}